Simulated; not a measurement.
{"formula": "C26H32Cl2MnN4O2", "space_group": "P-1", "property": "orbital make-up of the electronic states", "method": {"name": "r²SCAN+rVV10, with Löwdin's projections of the states", "program": "our DFT code", "known_error": "In our tests on 61 crystals, our DFT code and VASP agreed within 0.05 eV on a centre and 1 point on a share nine times in ten, but another choice of orbitals often changes a share by 10 to 60% of itself, and typically moves a centre by 0.1 eV, or by 0.3 for an early metal's d and 0.7 for a metal's p."}, "notes": ["Our DFT code projects the states on free atoms' orbitals, made orthogonal by Löwdin's method, and our own script averages over energy, so counts and shares are approximate.", "A shell's centre is the mean energy of the middle 80% of its filled states, over all its element's atoms, and its marks are the means around their 10% and 90% points. Its count includes its share of the bonds, so a formally empty shell has one too.", "Energies are from the valence-band top, and states are counted down to −12 eV. A shell may have gaps between its marks, so its centre is a mean and needn't be a level. Weight in a distant band can pull a mark far out, and the centre too.", "The shares of the highest filled and the lowest empty state are means over any states that are degenerate with them. Those within 0.3 eV can differ, since a flatter band nearby can outweigh that state.", "The rest of the states lies in shells that aren't named, such as most elements' outer s, or in no orbital, as between the atoms. Most metals' empty p shells aren't projected on, so their neighbours' counts and shares take in part of that weight.", "The remaining notes are on the crystal's structure and ground state.", "Without a U, the gap in r²SCAN+rVV10 of a compound with moments on an open d shell can be several times too narrow.", "r²SCAN+rVV10 can choose the wrong magnetic order, or give one to a crystal that really has none."], "caution": "Some of these results are doubtful; see the notes after them.", "structure": {"cell": {"a": 5.495, "b": 9.369, "c": 12.37, "alpha": 105.2, "beta": 91.65, "gamma": 100.6}, "sites": [["N", "2i", 0.1463, 0.7885, 0.0037], ["N", "2i", 0.1829, 0.281, 0.3163], ["H", "2i", -0.0007, 0.2367, 0.3143], ["H", "2i", 0.0422, 0.1041, 0.4495], ["H", "2i", 0.0943, 0.783, 0.081], ["H", "2i", 0.0666, 0.8346, 0.3464], ["H", "2i", 0.0945, 0.6083, 0.46], ["H", "2i", 0.2071, 0.3885, 0.31], ["H", "2i", 0.2334, 0.3969, 0.7042], ["H", "2i", 0.268, 0.1764, 0.1922], ["H", "2i", 0.3355, 0.8148, 0.009], ["H", "2i", 0.304, 0.3799, 0.0118], ["H", "2i", 0.3046, 0.0742, 0.6063], ["H", "2i", 0.3387, 0.8591, 0.2761], ["H", "2i", 0.3905, 0.6469, 0.84], ["H", "2i", 0.3522, 0.5794, 0.6161], ["H", "2i", 0.447, 0.068, 0.1354], ["H", "2i", 0.4631, 0.628, 0.1496], ["Mn", "1a", 0, 0, 0], ["C", "2i", 0.0536, 0.6487, 0.9225], ["C", "2i", 0.1131, 0.4471, 0.765], ["C", "2i", 0.1266, 0.6326, 0.233], ["C", "2i", 0.2024, 0.5871, 0.841], ["C", "2i", 0.1881, 0.4284, 0.0754], ["C", "2i", 0.2326, 0.1658, 0.469], ["C", "2i", 0.2241, 0.7831, 0.3167], ["C", "2i", 0.2762, 0.5671, 0.1525], ["C", "2i", 0.2839, 0.6723, 0.4794], ["C", "2i", 0.327, 0.2647, 0.4066], ["C", "2i", 0.3792, 0.1498, 0.5569], ["C", "2i", 0.3783, 0.7687, 0.4149], ["C", "2i", 0.4276, 0.6561, 0.5678], ["O", "2i", 0.3161, 0.1192, 0.1182], ["Cl", "2i", 0.2588, 0.0409, 0.8401]], "relaxed_in": "r²SCAN+rVV10", "starting_structure": "a measured one from the Crystallography Open Database"}, "values": {"filled_shells": {"N 2p": {"electrons_per_atom": 4.0, "centre_eV": -6.82, "lower_mark_eV": -9.8, "upper_mark_eV": -2.3}, "H 1s": {"electrons_per_atom": 0.6, "centre_eV": -7.15, "lower_mark_eV": -10.5, "upper_mark_eV": -4.1}, "Mn 3d": {"electrons_per_atom": 5.2, "centre_eV": -2.07, "lower_mark_eV": -4.5, "upper_mark_eV": -0.3}, "C 2p": {"electrons_per_atom": 2.8, "centre_eV": -5.75, "lower_mark_eV": -10.3, "upper_mark_eV": -2.0}, "O 2p": {"electrons_per_atom": 5.1, "centre_eV": -5.94, "lower_mark_eV": -9.4, "upper_mark_eV": -3.1}, "Cl 3p": {"electrons_per_atom": 5.7, "centre_eV": -2.8, "lower_mark_eV": -3.9, "upper_mark_eV": -2.2}}, "shares_within_0.3_eV_of_the_valence_band_top_percent": {"Mn 3d": 48, "N 2p": 20, "C 2p": 16, "O 2p": 5, "Cl 3p": 5, "H 1s": 1, "the rest": 5}, "shares_within_0.3_eV_of_the_conduction_band_bottom_percent": {"C 2p": 87, "H 1s": 3, "Mn 3d": 1, "N 2p": 1, "the rest": 9}, "shares_of_the_highest_filled_state_percent": {"Mn 3d": 44, "N 2p": 22, "C 2p": 20, "Cl 3p": 6, "O 2p": 4, "the rest": 5}, "shares_of_the_lowest_empty_state_percent": {"C 2p": 83, "Mn 3d": 5, "H 1s": 3, "N 2p": 1, "the rest": 8}, "other_spins_edge_below_the_valence_band_top_eV": 0.93, "other_spins_edge_above_the_conduction_band_bottom_eV": 0.03, "top_and_bottom_have_opposite_spins": true}, "ground_state": {"method": "r²SCAN+rVV10", "program": "our DFT code", "energy_above_hull_meV_per_atom": 123, "magnetic_order": "ferromagnetic", "kind_of_order_is_decided_in_this_method": false}, "notes_on_the_results": {"notes": ["What a shell has below the lowest energy that is counted, as in the 2s bands of N, O and F, is left out, so its count can be short. That limit may run through a band here, so the marks and centres of H 1s and C 2p may depend on it.", "The remaining notes are on the crystal's structure and ground state.", "Its volume ends 7% smaller than in the measured structure from which it began. The calculation leaves out thermal and zero-point expansion.", "The magnetic order is undecided, since the lowest states are too close to rank with confidence."]}, "run_times": {"this_property": ["Our DFT code, r²SCAN+rVV10 single point with density of states (67 atoms, 45 k-points, 385-point k-mesh for the density of states, spin-polarised): 5.3 min on 16 vCPUs (AMD EPYC)."]}}